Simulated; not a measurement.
{"formula": "CuScSnSe3", "space_group": "P2_1/m", "property": "orbital make-up of the electronic states", "method": {"name": "r²SCAN, with Löwdin's projections of the states", "program": "our DFT code", "known_error": "In our tests on 61 crystals, our DFT code and VASP agreed within 0.05 eV on a centre and 1 point on a share nine times in ten, but another choice of orbitals often changes a share by 10 to 60% of itself, and typically moves a centre by 0.1 eV, or by 0.3 for an early metal's d and 0.7 for a metal's p."}, "notes": ["Our DFT code projects the states on free atoms' orbitals, made orthogonal by Löwdin's method, and our own script averages over energy, so counts and shares are approximate.", "A shell's centre is the mean energy of the middle 80% of its filled states, over all its element's atoms, and its marks are the means around their 10% and 90% points. Its count includes its share of the bonds, so a formally empty shell has one too.", "Energies are from the valence-band top, and states are counted down to −12 eV, or −17 for Sc 3d, Sn 5s, Sn 5p and Se 4p. A shell may have gaps between its marks, so its centre is a mean and needn't be a level. Weight in a distant band can pull a mark far out, and the centre too.", "The shares of the highest filled and the lowest empty state are means over any states that are degenerate with them. Those within 0.3 eV can differ, since a flatter band nearby can outweigh that state.", "The rest of the states lies in shells that aren't named, such as most elements' outer s, or in no orbital, as between the atoms. Most metals' empty p shells aren't projected on, so their neighbours' counts and shares take in part of that weight.", "The d shell of Sc is wide enough to take in part of the neighbours' states, so its weight in the filled states can be too high.", "These states are calculated without spin–orbit coupling, which would split Se 4p and Sn 5p.", "The remaining notes are on the crystal's structure and ground state.", "r²SCAN puts Cu's and Ag's filled d levels too high, so such a compound's gap is typically 0.6 to 1.1 eV too narrow, and can close."], "values": {"filled_shells": {"Cu 3d": {"electrons_per_atom": 9.7, "centre_eV": -2.25, "lower_mark_eV": -3.8, "upper_mark_eV": -1.0}, "Sc 3d": {"electrons_per_atom": 1.7, "centre_eV": null, "lower_mark_eV": null, "upper_mark_eV": -1.0}, "Sn 5s": {"electrons_per_atom": 1.9, "centre_eV": -6.09, "lower_mark_eV": -8.4, "upper_mark_eV": -1.5}, "Sn 5p": {"electrons_per_atom": 1.6, "centre_eV": null, "lower_mark_eV": null, "upper_mark_eV": -1.7}, "Se 4p": {"electrons_per_atom": 4.7, "centre_eV": -3.13, "lower_mark_eV": -5.4, "upper_mark_eV": -1.0}}, "shares_within_0.3_eV_of_the_valence_band_top_percent": {"Se 4p": 51, "Cu 3d": 34, "Sc 3d": 6, "Sn 5s": 4, "Sn 5p": 3, "the rest": 2}, "shares_within_0.3_eV_of_the_conduction_band_bottom_percent": {"Sc 3d": 61, "Sn 5p": 20, "Se 4p": 7, "Cu 3d": 2, "the rest": 9}, "shares_of_the_highest_filled_state_percent": {"Se 4p": 55, "Cu 3d": 32, "Sc 3d": 5, "Sn 5s": 4, "Sn 5p": 2, "the rest": 2}, "shares_of_the_lowest_empty_state_percent": {"Sc 3d": 71, "Sn 5p": 9, "Se 4p": 6, "Cu 3d": 2, "the rest": 12}}, "structure": {"cell": {"a": 8.185, "b": 3.919, "c": 8.803, "beta": 104.96}, "sites": [["Cu", "2e", 0.0794, 0.25, 0.0819], ["Sc", "2e", 0.6763, 0.25, 0.6658], ["Sn", "2e", 0.1963, 0.25, 0.7407], ["Se", "2e", 0.1046, 0.25, 0.3661], ["Se", "2e", 0.5601, 0.25, 0.3437], ["Se", "2e", 0.7626, 0.25, 0.9809]], "relaxed_in": "r²SCAN", "starting_structure": "a calculated one from the Alexandria database"}, "ground_state": {"method": "r²SCAN", "program": "our DFT code", "energy_above_hull_meV_per_atom": 51, "magnetic_order": "none"}, "notes_on_the_results": {"notes": ["Part of Sc 3d lies far down, among the s bands, which pull its lower mark down to −9.0 eV, and can pull its centre too, which comes out at −2.93 eV, so neither is given as a value.", "Part of Sn 5p lies far down, among the s bands, which pull its lower mark down to −13.0 eV, and can pull its centre too, which comes out at −4.84 eV, so neither is given as a value."]}, "run_times": {"this_property": ["Our DFT code, r²SCAN single point with density of states (12 atoms, 84 k-points, 686-point k-mesh for the density of states): 51 s on 16 vCPUs (Intel Xeon)."]}}